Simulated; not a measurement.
{"formula": "BaRuV2O8", "space_group": "P-3", "property": "effective masses", "method": {"name": "r²SCAN without spin–orbit coupling or phonons, as the bare bands' conductivity masses, averaged over each edge's carriers at 300 K", "program": "The DFT code and BoltzTraP2 26.3.1"}, "notes": ["A carrier's mass is the harmonic mean over directions.", "The distance to the next band is the least at one k-point, among the states within 0.1 eV of the edge.", "The masses are averaged over magnetic domains.", "The moments are held in their order, which a real crystal may have lost at 300 K. Another order, even of nearly the same energy, can halve or double a heavy mass.", "Values are capped at 50 mₑ. A heavier mass is only rough, and the interpolation's noise can make it far too light.", "The remaining notes are on the crystal's structure and ground state.", "r²SCAN can choose the wrong magnetic order, or give one to a crystal that really has none."], "caution": "Some of these results are doubtful; see the notes after them.", "structure": {"cell": {"a": 5.33, "c": 7.288}, "sites": [["Ba", "1a", 0, 0, 0], ["Ru", "1b", 0, 0, 0.5], ["V", "2d", "1/3", "2/3", 0.2681], ["O", "2d", "1/3", "2/3", 0.0416], ["O", "6g", 0.0772, 0.32, 0.335]], "relaxed_in": "r²SCAN", "starting_structure": "a calculated one from the Alexandria database"}, "values": {"electron_mass_mₑ": 6.0, "electron_masses_by_direction_mₑ": {"in the ab plane": 4.1, "along c": "over 50"}, "electron_density_of_states_mass_mₑ": 7.4, "effective_density_of_conduction_states_at_300_K_per_cm3": 5.1e+20, "distance_to_the_next_conduction_band_of_its_spin_eV": 0.07, "hole_mass_mₑ": 13, "hole_masses_by_direction_mₑ": {"in the ab plane": 9.1, "along c": "over 50"}, "hole_density_of_states_mass_mₑ": 13, "effective_density_of_valence_states_at_300_K_per_cm3": 1.2e+21, "distance_to_the_next_valence_band_of_its_spin_eV": 0.56}, "ground_state": {"method": "r²SCAN", "program": "dft", "energy_above_hull_meV_per_atom": 39, "magnetic_order": "antiferromagnetic"}, "notes_on_the_results": {"notes": ["Electrons: 4.14 mₑ in the ab plane and 55 along c, with a harmonic mean of 5.99. Their density-of-states mass, with all bands and valleys, is 7.42 mₑ. At the edge's own wavevector, the next band of its spin lies 0.22 eV higher. Among the states within 0.1 eV of the edge, that vertical distance falls to about 0.07 eV.", "Holes: 9.05 mₑ in the ab plane and 140 along c, with a harmonic mean of 13.1. Their density-of-states mass, with all bands and valleys, is 12.9 mₑ. At the edge's own wavevector, the next band of its spin lies 0.63 eV lower. Among the states within 0.1 eV of the edge, that vertical distance falls to about 0.56 eV.", "The gap of these bands, 0.44 eV, is well under HSE06's, 1.82, but HSE06 can overstate the gaps of such compounds, so either may be the nearer.", "The real crystal may be a metal, without these band edges.", "The magnetic cell is twice as large as the crystal's primitive cell. That folds the bands, so the next band can be the same one, brought from another wavevector.", "The remaining notes are on the crystal's structure and ground state.", "In its magnetic order, a distortion strains the crystal by up to 0.8% and shifts atoms by up to 0.07 Å, which is averaged out in the structure that is given.", "Without a U, the gap in r²SCAN of a compound with moments on an open d shell can be several times too narrow.", "The ground state leaves out spin–orbit coupling, which is strong on Ru, and can change or remove the moments, and with them the order and any gap."], "on_the_method": {"known_error": "We have no test on magnets or on bands as narrow as its electrons' and holes', whose masses depend strongly on the functional, and whose real carriers often hop as small polarons."}}, "run_times": {"this_property": ["r²SCAN single point with band energies, 5 runs (24 atoms, 324 k-points, spin-polarised): from 82 s (bands at 1 k-point) to 2.7 min (bands at 320 k-points) on 16 vCPUs (AMD EPYC), summing to 10 min.", "BoltzTraP2, band interpolation and Boltzmann transport (24 atoms, 6 bands, 353 irreducible k-points): 6 s on 4 vCPUs (AMD EPYC).", "Together these used 2.8 vCPU-hours."]}}